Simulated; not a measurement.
{"formula": "Ag2Cr3NbS8", "space_group": "C2", "property": "band gap", "method": {"name": "HSE06, without phonons or spin–orbit coupling", "program": "dft", "known_error": "In our tests on 44 magnetic insulators of 3d metals, HSE06 missed the measured gap, mostly an edge of absorption, by 0.7 eV on average, and was usually too wide."}, "notes": ["HSE06 can open a false gap in a magnetic chalcogenide, pnictide or intermetallic compound of V, Cr, Fe, Co or Ni that is really a metal, or make a real gap far too wide: in one of our tests three times the measured one.", "The remaining notes are on the crystal's structure and ground state.", "r²SCAN can choose the wrong magnetic order, or give one to a crystal that really has none."], "caution": "The crystal's structure or ground state is in some doubt; see the notes after the results.", "values": {"band_gap_eV": 0.51, "gap_type": "direct", "valence_top_at": "Γ", "conduction_bottom_at": "Γ", "least_direct_gap_eV": 0.51}, "structure": {"cell": {"a": 12.443, "b": 7.289, "c": 7.247, "beta": 124.69}, "sites": [["Ag", "4c", 0.1299, 0, 0.8757], ["Cr", "2a", 0, 0.4804, 0], ["Cr", "4c", 0.2494, 0.2348, 0.4968], ["Nb", "2b", 0, 0.5196, 0.5], ["S", "4c", 0.0083, 0.719, 0.2501], ["S", "4c", 0.0158, 0.2645, 0.2657], ["S", "4c", 0.2342, 0.4863, 0.2673], ["S", "4c", 0.2386, 0.4806, 0.712]], "relaxed_in": "r²SCAN", "starting_structure": "a calculated one from the Materials Project"}, "ground_state": {"method": "r²SCAN", "program": "dft", "energy_above_hull_meV_per_atom": 12, "band_gap_eV": 0.17, "magnetic_order": "ferromagnetic", "kind_of_order_is_decided_in_this_method": false}, "notes_on_the_results": {"notes": ["Both edges belong to the majority spin.", "The remaining notes are on the crystal's structure and ground state.", "The magnetic order is undecided, since the lowest states are too close to rank with confidence.", "The gap depends on the order: in r²SCAN and on the same k-points, another state, with opposed spins and no net moment, has a gap that is 0.06 eV wider.", "Calculated moments can open a gap as narrow as this crystal's in one that is really a metal, as r²SCAN's do in TaSe₂, though a real gap may also be wider."]}, "run_times": {"this_property": ["HSE06 single point with band energies, 2 runs (14 atoms, 3×3×3 k-mesh, spin-polarised): 77 s (bands at 5 k-points) and 1.8 min (bands at 7 k-points) on 16 vCPUs (AMD EPYC).", "PBEsol+U single point, 5 runs (14 atoms, 2×2×2 k-mesh, spin-polarised): 9 to 14 s each on 4 vCPUs (AMD EPYC), summing to 57 s.", "PBEsol+U search for the lowest filling of the orbitals (14 atoms, 2×2×2 k-mesh, spin-polarised, light settings): 64 s on 4 vCPUs (AMD EPYC).", "PBEsol+U single point (14 atoms, 2×2×2 k-mesh, spin-polarised): 16 s on 4 vCPUs (AMD EPYC).", "HSE06 single point with band energies (14 atoms, 3×3×3 k-mesh, bands at 7 k-points, spin-polarised): 4.8 min on 16 vCPUs (AMD EPYC).", "Together these used 2.2 vCPU-hours."]}}